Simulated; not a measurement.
{"series": "Wet etching by peracetic acid, as an oxidant, with 3 further water molecules: SiH–SiH₃, with SiH₃ or GeH₃ on the centre", "what_changes": "the number of GeH₃ groups on the centre", "about": "These values are gathered from the members' own records, and the series may have further members that aren't given here. A pair of members is compared in the methods that have both. The methods disagree on it if two put it in opposite orders, each by more than any stated margin, and it's otherwise too close to tell if one is within that margin. Signs are counted likewise. A percentage is null where the mean size is within the margin. Agreement between methods doesn't show that they're right.", "quantities": [{"quantity": "the free-energy barrier at 25 °C, in kJ/mol, as the largest rise from the separate reactants, their complex or an intermediate", "methods_and_checks": ["Each cluster is a free molecule, whose name gives the bond that breaks after a dash, or as atoms 1 and 2 of its SMILES, and one step's rate isn't a film's etch rate. The functionals' values are def2-TZVPD single points by PySCF 2.15.1, in SMD water unless another continuum is named, on B3LYP-D4's structures, which a learned potential proposed, and with B3LYP-D4's vibrations. Any CCSD(T) is Psi4 1.11's DLPNO, with MP2's correction to the basis limit and ωB97M-V's solvation. The separate reactants are the cluster alone, and the etchant with its waters, each at 1 mol/L but for water, which is pure. Every method's barrier is along the path whose top is the lowest found by ωB97M-V, though it may start from a minimum beside that path, and every method's highest free energy is on that same path, which needn't be the lowest by the other methods. These calculations missed their check against measurements. ωB97M-V's barriers are 13 kJ/mol (17%) off on average for molecules in water, and order 49 of 53 clearly different pairs rightly, but its differences are about as far off as the measured ones are large. Against films' etch rates it's 27 kJ/mol (30%) off for Si, Ge and their compounds, and 44 (54%) too low for metals' oxides. It orders only 24 of 35 clear pairs of films rightly, and wrongly makes nitride faster than silica in dilute HF, and Ge slower than Si in H₂O₂.", "In our oxidations by peroxides, ωB97M-V is on average 14 kJ/mol (about 12% of the barrier) above CCSD(T) at 100 highest saddles whose O–O is over 1.7 Å, by up to 49, but on average level with it at 292 shorter ones. So a barrier with a long O–O is probably too high, and its choice between two mechanisms with unlike O–O lengths is unreliable.", "The products' complex is the lowest oxidised form that was found, which may lie further steps beyond the last saddle."], "members": [{"member": "SiH(SiH₃)₂–SiH₃", "note": "Oxidation in one step.", "ωB97M-V": 108.2, "PBE0-D3(BJ)": 95.0, "r²SCAN-D4": 67.4, "LC-ωPBE-D3(BJ)": 125.2, "CCSD(T)": 110.8, "ωB97M-V in C-PCM": 121.2}, {"member": "SiH(GeH₃)(SiH₃)–SiH₃", "note": "Oxidation in one step.", "ωB97M-V": 114.3, "PBE0-D3(BJ)": 100.7, "r²SCAN-D4": 73.5, "LC-ωPBE-D3(BJ)": 131.2, "ωB97M-V in C-PCM": 127.9}, {"member": "SiH(GeH₃)₂–SiH₃", "note": "Oxidation in one step.", "ωB97M-V": 114.6, "PBE0-D3(BJ)": 101.2, "r²SCAN-D4": 74.1, "LC-ωPBE-D3(BJ)": 131.4, "ωB97M-V in C-PCM": 126.8}], "agreement": {"margin": 4.0, "all methods": {"on_each_member's_sign": {"agree": 3, "disagree": 0}, "on_each_pair's_order": {"agree": 2, "disagree": 0, "too_close_to_tell": 1}}, "PBE0-D3(BJ) against ωB97M-V": {"on_each_member's_sign": {"agree": 3, "disagree": 0}, "on_each_pair's_order": {"agree": 2, "disagree": 0, "too_close_to_tell": 1}, "mean_difference": -13.4, "mean_absolute_difference_as_percent_of_the_mean_size": 11.9, "mean_absolute_difference_in_changes_between_members_as_percent_of_their_mean_size": 6.2}, "r²SCAN-D4 against ωB97M-V": {"on_each_member's_sign": {"agree": 3, "disagree": 0}, "on_each_pair's_order": {"agree": 2, "disagree": 0, "too_close_to_tell": 1}, "mean_difference": -40.7, "mean_absolute_difference_as_percent_of_the_mean_size": 36.2, "mean_absolute_difference_in_changes_between_members_as_percent_of_their_mean_size": 4.7}, "LC-ωPBE-D3(BJ) against ωB97M-V": {"on_each_member's_sign": {"agree": 3, "disagree": 0}, "on_each_pair's_order": {"agree": 2, "disagree": 0, "too_close_to_tell": 1}, "mean_difference": 16.9, "mean_absolute_difference_as_percent_of_the_mean_size": 15.0, "mean_absolute_difference_in_changes_between_members_as_percent_of_their_mean_size": 3.1}, "ωB97M-V in C-PCM against ωB97M-V": {"on_each_member's_sign": {"agree": 3, "disagree": 0}, "on_each_pair's_order": {"agree": 2, "disagree": 0, "too_close_to_tell": 1}, "mean_difference": 12.9, "mean_absolute_difference_as_percent_of_the_mean_size": 11.5, "mean_absolute_difference_in_changes_between_members_as_percent_of_their_mean_size": 21.9}}}, {"quantity": "the path's highest free energy above the separate reactants at 25 °C, in kJ/mol", "methods_and_checks": ["Each cluster is a free molecule, whose name gives the bond that breaks after a dash, or as atoms 1 and 2 of its SMILES, and one step's rate isn't a film's etch rate. The functionals' values are def2-TZVPD single points by PySCF 2.15.1, in SMD water unless another continuum is named, on B3LYP-D4's structures, which a learned potential proposed, and with B3LYP-D4's vibrations. Any CCSD(T) is Psi4 1.11's DLPNO, with MP2's correction to the basis limit and ωB97M-V's solvation. The separate reactants are the cluster alone, and the etchant with its waters, each at 1 mol/L but for water, which is pure. Every method's barrier is along the path whose top is the lowest found by ωB97M-V, though it may start from a minimum beside that path, and every method's highest free energy is on that same path, which needn't be the lowest by the other methods. These calculations missed their check against measurements. ωB97M-V's barriers are 13 kJ/mol (17%) off on average for molecules in water, and order 49 of 53 clearly different pairs rightly, but its differences are about as far off as the measured ones are large. Against films' etch rates it's 27 kJ/mol (30%) off for Si, Ge and their compounds, and 44 (54%) too low for metals' oxides. It orders only 24 of 35 clear pairs of films rightly, and wrongly makes nitride faster than silica in dilute HF, and Ge slower than Si in H₂O₂.", "In our oxidations by peroxides, ωB97M-V is on average 14 kJ/mol (about 12% of the barrier) above CCSD(T) at 100 highest saddles whose O–O is over 1.7 Å, by up to 49, but on average level with it at 292 shorter ones. So a barrier with a long O–O is probably too high, and its choice between two mechanisms with unlike O–O lengths is unreliable.", "The products' complex is the lowest oxidised form that was found, which may lie further steps beyond the last saddle."], "members": [{"member": "SiH(SiH₃)₂–SiH₃", "ωB97M-V": 108.2, "PBE0-D3(BJ)": 95.0, "r²SCAN-D4": 67.4, "LC-ωPBE-D3(BJ)": 125.2, "CCSD(T)": 110.8, "ωB97M-V in C-PCM": 121.2}, {"member": "SiH(GeH₃)(SiH₃)–SiH₃", "ωB97M-V": 114.3, "PBE0-D3(BJ)": 100.7, "r²SCAN-D4": 73.5, "LC-ωPBE-D3(BJ)": 131.2, "ωB97M-V in C-PCM": 127.9}, {"member": "SiH(GeH₃)₂–SiH₃", "ωB97M-V": 114.6, "PBE0-D3(BJ)": 101.2, "r²SCAN-D4": 74.1, "LC-ωPBE-D3(BJ)": 131.4, "ωB97M-V in C-PCM": 126.8}], "agreement": {"margin": 4.0, "all methods": {"on_each_member's_sign": {"agree": 3, "disagree": 0}, "on_each_pair's_order": {"agree": 2, "disagree": 0, "too_close_to_tell": 1}}, "PBE0-D3(BJ) against ωB97M-V": {"on_each_member's_sign": {"agree": 3, "disagree": 0}, "on_each_pair's_order": {"agree": 2, "disagree": 0, "too_close_to_tell": 1}, "mean_difference": -13.4, "mean_absolute_difference_as_percent_of_the_mean_size": 11.9, "mean_absolute_difference_in_changes_between_members_as_percent_of_their_mean_size": 6.2}, "r²SCAN-D4 against ωB97M-V": {"on_each_member's_sign": {"agree": 3, "disagree": 0}, "on_each_pair's_order": {"agree": 2, "disagree": 0, "too_close_to_tell": 1}, "mean_difference": -40.7, "mean_absolute_difference_as_percent_of_the_mean_size": 36.2, "mean_absolute_difference_in_changes_between_members_as_percent_of_their_mean_size": 4.7}, "LC-ωPBE-D3(BJ) against ωB97M-V": {"on_each_member's_sign": {"agree": 3, "disagree": 0}, "on_each_pair's_order": {"agree": 2, "disagree": 0, "too_close_to_tell": 1}, "mean_difference": 16.9, "mean_absolute_difference_as_percent_of_the_mean_size": 15.0, "mean_absolute_difference_in_changes_between_members_as_percent_of_their_mean_size": 3.1}, "ωB97M-V in C-PCM against ωB97M-V": {"on_each_member's_sign": {"agree": 3, "disagree": 0}, "on_each_pair's_order": {"agree": 2, "disagree": 0, "too_close_to_tell": 1}, "mean_difference": 12.9, "mean_absolute_difference_as_percent_of_the_mean_size": 11.5, "mean_absolute_difference_in_changes_between_members_as_percent_of_their_mean_size": 21.9}}}, {"quantity": "the free energy of the whole reaction with the neutral reagent, between separate molecules with no explicit water at 25 °C, in kJ/mol", "methods_and_checks": ["Each cluster is a free molecule, whose name gives the bond that breaks after a dash, or as atoms 1 and 2 of its SMILES, and one step's rate isn't a film's etch rate. The functionals' values are def2-TZVPD single points by PySCF 2.15.1, in SMD water unless another continuum is named, on B3LYP-D4's structures, which a learned potential proposed, and with B3LYP-D4's vibrations. Any CCSD(T) is Psi4 1.11's DLPNO, with MP2's correction to the basis limit and ωB97M-V's solvation. The separate reactants are the cluster alone, and the etchant with its waters, each at 1 mol/L but for water, which is pure.", "Against eight measured equilibria, ωB97M-V's net reactions are 28 kJ/mol (109%) too favourable for the four in which HF replaces a borate's OH, and 6 (47%) off on average for the rest."], "members": [{"member": "SiH(SiH₃)₂–SiH₃", "ωB97M-V": -481.3, "PBE0-D3(BJ)": -452.6, "r²SCAN-D4": -458.5, "LC-ωPBE-D3(BJ)": -471.6, "CCSD(T)": -486.4, "ωB97M-V in C-PCM": -481.4}, {"member": "SiH(GeH₃)(SiH₃)–SiH₃", "ωB97M-V": -483.1, "PBE0-D3(BJ)": -454.1, "r²SCAN-D4": -460.3, "LC-ωPBE-D3(BJ)": -473.2, "CCSD(T)": -488.4, "ωB97M-V in C-PCM": -483.1}, {"member": "SiH(GeH₃)₂–SiH₃", "ωB97M-V": -484.6, "PBE0-D3(BJ)": -455.3, "r²SCAN-D4": -461.9, "LC-ωPBE-D3(BJ)": -474.6, "CCSD(T)": -490.2, "ωB97M-V in C-PCM": -484.5}], "agreement": {"margin": 4.0, "all methods": {"on_each_member's_sign": {"agree": 3, "disagree": 0}, "on_each_pair's_order": {"agree": 0, "disagree": 0, "too_close_to_tell": 3}}, "PBE0-D3(BJ) against ωB97M-V": {"on_each_member's_sign": {"agree": 3, "disagree": 0}, "on_each_pair's_order": {"agree": 0, "disagree": 0, "too_close_to_tell": 3}, "mean_difference": 29.0, "mean_absolute_difference_as_percent_of_the_mean_size": 6.0, "mean_absolute_difference_in_changes_between_members_as_percent_of_their_mean_size": null}, "r²SCAN-D4 against ωB97M-V": {"on_each_member's_sign": {"agree": 3, "disagree": 0}, "on_each_pair's_order": {"agree": 0, "disagree": 0, "too_close_to_tell": 3}, "mean_difference": 22.8, "mean_absolute_difference_as_percent_of_the_mean_size": 4.7, "mean_absolute_difference_in_changes_between_members_as_percent_of_their_mean_size": null}, "LC-ωPBE-D3(BJ) against ωB97M-V": {"on_each_member's_sign": {"agree": 3, "disagree": 0}, "on_each_pair's_order": {"agree": 0, "disagree": 0, "too_close_to_tell": 3}, "mean_difference": 9.87, "mean_absolute_difference_as_percent_of_the_mean_size": 2.0, "mean_absolute_difference_in_changes_between_members_as_percent_of_their_mean_size": null}, "CCSD(T) against ωB97M-V": {"on_each_member's_sign": {"agree": 3, "disagree": 0}, "on_each_pair's_order": {"agree": 0, "disagree": 0, "too_close_to_tell": 3}, "mean_difference": -5.33, "mean_absolute_difference_as_percent_of_the_mean_size": 1.1, "mean_absolute_difference_in_changes_between_members_as_percent_of_their_mean_size": null}, "ωB97M-V in C-PCM against ωB97M-V": {"on_each_member's_sign": {"agree": 3, "disagree": 0}, "on_each_pair's_order": {"agree": 0, "disagree": 0, "too_close_to_tell": 3}, "mean_difference": 0.0, "mean_absolute_difference_as_percent_of_the_mean_size": 0.0, "mean_absolute_difference_in_changes_between_members_as_percent_of_their_mean_size": null}}}]}